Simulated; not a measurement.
{"formula": "BaMnCl4", "space_group": "I4_1/amd", "property": "effective masses", "method": {"name": "r²SCAN+U+rVV10 without spin–orbit coupling or phonons, as the bare bands' conductivity masses, averaged over each edge's carriers at 300 K", "program": "The DFT code and BoltzTraP2 26.3.1"}, "notes": ["A carrier's mass is the harmonic mean over directions.", "The distance to the next band is the least at one k-point, among the states within 0.1 eV of the edge.", "Spin–orbit coupling splits a degenerate valence top, and can make the holes' density-of-states mass lighter.", "The moments are held in their order, which a real crystal may have lost at 300 K. Another order, even of nearly the same energy, can halve or double a heavy mass.", "Values are capped at 50 mₑ. A heavier mass is only rough, and the interpolation's noise can make it far too light.", "These masses can depend strongly on the U, and with the same U two codes differed by a quarter in one of our tests. Real carriers in such a crystal may hop as small polarons, which are left out.", "The remaining notes are on the crystal's structure and ground state.", "In our tests on five chlorides and bromides, the gap in r²SCAN with a U was up to 1.5 eV too narrow.", "r²SCAN+U+rVV10 can choose the wrong magnetic order, or give one to a crystal that really has none."], "caution": "Some of these results are doubtful; see the notes after them.", "values": {"electron_mass_mₑ": 2.8, "electron_masses_by_direction_mₑ": {"in the ab plane": 3.4, "along c": 2.1}, "electron_density_of_states_mass_mₑ": 1.7, "effective_density_of_conduction_states_at_300_K_per_cm3": 5.8e+19, "conduction_bottom_at": "Γ", "distance_to_the_next_conduction_band_of_its_spin_eV": 0.04, "hole_mass_mₑ": 4.4, "hole_masses_by_direction_mₑ": {"in the ab plane": 3.0, "along c": "over 50"}, "hole_density_of_states_mass_mₑ": 12, "effective_density_of_valence_states_at_300_K_per_cm3": 1e+21, "valence_top_at": "Γ", "distance_to_the_next_valence_band_of_its_spin_eV": 0.0}, "structure": {"origin_choice": 2, "cell": {"a": 9.647, "c": 8.461}, "sites": [["Ba", "4a", 0, 0.75, 0.125], ["Mn", "4b", 0, 0.25, 0.375], ["Cl", "16h", 0, 0.0657, 0.1914]], "relaxed_in": "r²SCAN+U+rVV10 (U = 1.7 eV on Mn)", "starting_structure": "a calculated one from the Alexandria database"}, "ground_state": {"method": "r²SCAN+U+rVV10", "program": "dft", "energy_above_hull_meV_per_atom": 79, "magnetic_order": "antiferromagnetic"}, "notes_on_the_results": {"notes": ["Holes, whose edge lies at Γ: 3.01 mₑ in the ab plane and 68 along c, with a harmonic mean of 4.42. Their density-of-states mass, with all bands and valleys, is 11.9 mₑ. Two bands of one spin meet at the edge, to within 5 meV."], "on_the_method": {"known_error": "We have no test on magnets or on bands as narrow as its holes', whose masses depend strongly on the functional and the U, and whose real carriers often hop as small polarons."}}, "run_times": {"this_property": ["r²SCAN+U+rVV10 single point with band energies, 6 runs (12 atoms, 5×5×5 k-mesh, spin-polarised): from 13 s (bands at 1 k-point) to 1.8 min (bands at 320 k-points) on 16 vCPUs (Intel Xeon), summing to 5.6 min.", "BoltzTraP2, band interpolation and Boltzmann transport (12 atoms, 18 bands, 348 irreducible k-points): 10 s on 4 vCPUs (Intel Xeon).", "Together these used 91 vCPU-minutes."]}}